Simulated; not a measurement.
{"formula": "V2Ru3Pt", "space_group": "I4_1/amd", "property": "relaxed structure and formation energy", "method": {"name": "r²SCAN", "program": "dft", "known_error": "On alloys and other crystals with few anions or none in our tests, it missed measured formation enthalpies by 0.05 eV per atom and volumes by 1.5% on average. Its competing phases and elements may have used any of our builds. Put on one zero, their energies agreed within 0.13 meV per atom in nine of ten, but about one magnetic run in fifty ended in another state."}, "notes": ["A learned potential took the relaxation's first steps, and DFT finished it. No distortion of lower symmetry was looked for, except any that an order of spins or orbitals brings, so the crystal may be unstable against one.", "The values with spin–orbit coupling rest on a further run, with no atom moved. All the others leave it out.", "The hull is built from a list of measured and predicted phases of these elements, in the same method. Most of those were relaxed by a learned potential and then loosely by DFT, which in a few left the potential's cell as it was.", "In our tests the cohesive energies of 22 transition metals missed by 0.4 eV per atom on average, and a compound carries its elements' errors in proportion.", "The states at the Fermi level are averaged over about 0.1 eV.", "A label such as Ru1 counts that element's sites, in the structure's order.", "The formation energy is relative to bcc V, hcp Ru and fcc Pt.", "Our list of phases has no other structure of this formula, so none was compared."], "structure": {"origin_choice": 2, "cell": {"a": 3.744, "c": 23.49}, "sites": [["V", "8e", 0, 0.25, 0.0444], ["Ru", "4a", 0, 0.75, 0.125], ["Ru", "8e", 0, 0.25, 0.2078], ["Pt", "4b", 0, 0.25, 0.375]], "relaxed_in": "r²SCAN", "before_relaxation": {"source": "a calculated one from the Alexandria database", "space_group": "I4_1/amd", "origin_choice": 2, "cell": {"a": 3.775, "c": 23.662}, "sites": [["V", "8e", 0, 0.25, 0.0443], ["Ru", "4a", 0, 0.75, 0.125], ["Ru", "8e", 0, 0.25, 0.2082], ["Pt", "4b", 0, 0.25, 0.375]]}}, "values": {"formation_energy_eV_per_atom": -0.231, "energy_above_hull_meV_per_atom": 124, "cohesive_energy_eV_per_atom": 5.88, "band_gap_eV": 0.0, "states_at_fermi_level_per_eV_per_atom": 1.16, "unenhanced_sommerfeld_coefficient_mJ_per_K2_per_mol_of_atoms": 2.73, "density_g_per_cm3": 12.11, "volume_Å3_per_atom": 13.72, "magnetic_order": "none", "formation_energy_with_spin_orbit_eV_per_atom": -0.234, "band_gap_with_spin_orbit_eV": 0.0, "states_at_fermi_level_with_spin_orbit_per_eV_per_atom": 1.15, "dimensions_of_bonding": 3, "is_polar": false, "nearest_neighbours_Å": {"Ru–Pt": 2.65, "V–Ru": 2.65}, "neighbours": {"V": "8 Ru (4 at 2.65, 2 at 2.66 and 2 at 2.76 Å), 2 Pt at 2.66 Å and 2 V at 2.80 Å [cuboctahedron]", "Ru1": "4 Pt at 2.65 Å, 4 V at 2.66 Å and 4 Ru at 2.70 Å [cuboctahedron]", "Ru2": "6 V (4 at 2.65 and 2 at 2.76 Å), 4 Ru (2 at 2.70 and 2 at 2.73 Å) and 2 Pt at 2.70 Å [cuboctahedron]", "Pt": "8 Ru (4 at 2.65 and 4 at 2.70 Å) and 4 V at 2.66 Å [cuboctahedron]"}, "shortest_distances_of_other_pairs_Å": {"Pt–Pt": 3.74}, "lowest_mixture_of_other_formulas": [{"formula": "V3Ru5", "space_group": "Pbam", "share_of_atoms": 0.444, "formation_energy_eV_per_atom": -0.29, "structure_is_by_analogy": true}, {"formula": "VPt", "space_group": "Pmma", "share_of_atoms": 0.333, "formation_energy_eV_per_atom": -0.678, "structure_is_from": "the Materials Project"}, {"formula": "Ru", "share_of_atoms": 0.222}], "energy_above_that_mixture_meV_per_atom": 124}, "notes_on_the_results": {"notes": ["No lower state came from starting with parallel or opposed spins."]}, "run_times": {"relaxation_and_ground_state": ["The learned potential PET-OMat, first guess at the structure, which DFT may not use (12 atoms): 12 s on 4 vCPUs (AMD EPYC).", "r²SCAN single point, 18 runs (12 atoms): from 15 s (200 k-points, light settings) to 63 s (200 k-points, spin-polarised, light settings) on 4 vCPUs (Intel Xeon), summing to 12 min.", "r²SCAN single point, 2 runs (24 atoms, 100 k-points, spin-polarised, light settings): 30 to 50 s each on 16 vCPUs (Intel Xeon).", "r²SCAN relaxation, 2 runs (12 atoms): 13 s (256 k-points, 5 steps) and 15 s (675 k-points, 4 steps) on 16 vCPUs (Intel Xeon).", "r²SCAN single point with band energies (12 atoms, 256 k-points, bands at 152 k-points): 14 s on 16 vCPUs (Intel Xeon).", "r²SCAN single point with density of states (12 atoms, 144 k-points, 1,152-point k-mesh for the density of states): 11 s on 16 vCPUs (Intel Xeon).", "r²SCAN+SOC single point with density of states (12 atoms, 144 k-points, 1,152-point k-mesh for the density of states): 25 s on 16 vCPUs (AMD EPYC).", "Together these used 89 vCPU-minutes."]}}